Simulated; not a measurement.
{"material": "PdZn on BeTe(001)", "family": "metallic compounds on III–V and II–VI semiconductors", "design": {"semiconductor": "BeTe", "face": "(001)", "contact": "PdZn"}, "name": "PdZn on BeTe(001)", "semiconductor": "BeTe", "semiconductor_face": "(001)", "contact": "PdZn", "contact_structure": "relaxed from COD 1538775", "contact_space_group": "P4/mmm", "spin": "none, so any magnetic order is left out", "terminating_element": null, "segregated_element": null, "method": "Periodic cells of alternating semiconductor and contact, each with two interfaces and its own orientation of the contact, which takes the strain. The learned potential PET-MAD chose each cell's endings and arrangement. Our DFT code then relaxed all but the semiconductor's middle in r²SCAN (PAW, 480 eV). A barrier joins r²SCAN's Fermi level to the bulk's HSE06 band edges through the electrostatic potential in that middle, with spin–orbit coupling in the valence edge. It and the interface energy are means of the cell's two interfaces. The interface energy is against the bulk semiconductor and the strained contact, whose strain energy is the learned potential's, at the chemical potentials given, and against the pure element for any added atoms. A relaxation has settled once its forces are under 0.12 eV/Å and the next step promises under 0.03 eV, or once they are under 0.35 eV/Å and two steps have gained under 0.03 eV.", "check_against_measurements": {"summary": "This method failed its comparison with measurements on such contacts. Against 47 published barriers of cleanly laid contacts on III–V crystals, nearly all pure metals and two on an antimony-covered face, it was 0.30 eV off (root mean square), and 0.19 eV too low on average. The difference between two contacts on one crystal was 0.22 eV off, which is worse than the 0.17 eV of predicting none, though the difference between two semiconductors under one metal did beat that. These compounds, the ordered alloys and interface energies are unchecked. So these values are this method's, and aren't known to be a real contact's.", "properties": {}}, "notes": ["every interface is clean and at 0 K; the search lets the outer 3 to 4 Å of each crystal mix, which for a reactive metal can take up most or all of the contact, as that may be only 11 Å thick", "the search is short and can miss the lowest arrangement, and the barriers have no image lowering or band bending", "the k-mesh is shifted to leave out the zone's centre, so states at a band's very edge aren't sampled; a negative barrier means that the Fermi level lies in the band, and its size is rough", "VASP supplied the band edges' small steps from the k-mesh to the true extrema, and the spin–orbit shift", "the comparison with measurements above has no II–VI crystal; in a separate one, electron barriers on ZnS, ZnTe and CdTe were nearly 0.4 eV too low"], "caution": "Some of these results are doubtful; see the notes after them.", "electron_barrier_eV": 1.74, "hole_barrier_eV": 0.67, "hse06_band_gap_eV": 2.41, "interface_energy_J_per_m2": 1.04, "values_are": "means over the cells", "cells_without_a_result": 0, "barrier_standard_error_eV": 0.08, "barrier_standard_error_is": "from these cells' scatter", "chemical_potentials_against_the_elements_eV": {"Be": -0.47, "Te": -0.47, "Pd": -0.6, "Zn": -0.6}, "cells": [{"contact_face": "(111)", "contact_strains_percent": [2.1, -1.8], "area_angstrom2": 64.1, "formula": "Be32Pd28Te36Zn30", "electron_barrier_eV": 1.55, "hole_barrier_eV": 0.86, "interface_energy_J_per_m2": 0.97, "rough_electron_barriers_at_the_semiconductors_upper_and_lower_faces_from_the_field_in_its_middle_eV": [1.47, 1.64], "k_mesh": [4, 4, 1], "largest_force_eV_per_angstrom": 0.043, "relaxation_settled": true, "thickest_mixed_layer_angstrom": 0.0, "contact_atoms": 58, "contact_atoms_over_3.6_angstrom_from_the_semiconductors": 42, "structure_from_the_learned_potential": {"lattice_angstrom": [[8.005, 0.0, 0.0], [0.0, 8.005, 0.0], [2.713, -1.005, 37.945]], "species": ["Pd", "Pd", "Pd", "Pd", "Zn", "Zn", "Zn", "Zn", "Pd", "Pd", "Pd", "Pd", "Zn", "Zn", "Te", "Te", "Te", "Te", "Be", "Be", "Be", "Be", "Te", "Te", "Te", "Te", "Be", "Be", "Be", "Be", "Te", "Te", "Te", "Te", "Be", "Be", "Be", "Be", "Te", "Te", "Te", "Te", "Be", "Be", "Be", "Be", "Te", "Te", "Te", "Te", "Be", "Be", "Be", "Be", "Te", "Te", "Te", "Te", "Be", "Be", "Be", "Be", "Te", "Te", "Te", "Te", "Be", "Be", "Be", "Be", "Te", "Te", "Te", "Te", "Be", "Be", "Be", "Be", "Te", "Te", "Te", "Te", "Zn", "Zn", "Zn", "Zn", "Pd", "Pd", "Pd", "Pd", "Zn", "Zn", "Zn", "Zn", "Pd", "Pd", "Pd", "Pd", "Zn", "Zn", "Zn", "Zn", "Pd", "Pd", "Pd", "Pd", "Zn", "Zn", "Zn", "Zn", "Pd", "Pd", "Pd", "Pd", "Zn", "Zn", "Zn", "Zn", "Pd", "Pd", "Pd", "Pd", "Zn", "Zn", "Zn", "Zn"], "cartesian_positions_angstrom": [[7.135, 8.004, -15.37], [7.134, 4.002, -15.37], [3.177, 1.999, -15.224], [3.176, 6.002, -15.224], [5.714, 6.002, -14.423], [5.714, 1.999, -14.423], [1.815, 4.0, -14.339], [1.814, 8.002, -14.339], [0.329, 6.002, -13.808], [0.328, 1.999, -13.808], [4.35, 4.002, -13.386], [4.35, 8.004, -13.386], [7.045, 8.005, -12.756], [7.045, 4.003, -12.756], [4.045, 2.0, -11.513], [4.045, 6.002, -11.513], [7.99, 6.004, -11.15], [7.99, 2.001, -11.15], [2.097, 2.003, -9.958], [2.097, 6.005, -9.958], [5.899, 2.002, -9.902], [5.899, 6.004, -9.902], [2.051, 0.001, -8.521], [2.051, 4.003, -8.521], [5.963, 8.005, -8.48], [5.962, 4.003, -8.48], [0.006, 0.001, -7.109], [0.006, 4.004, -7.11], [4.002, 0.001, -7.046], [4.002, 4.003, -7.046], [3.998, 6.003, -5.646], [3.998, 2.0, -5.646], [0.007, 6.003, -5.681], [0.007, 2.002, -5.681], [6.004, 2.001, -4.245], [6.004, 6.004, -4.245], [2.001, 2.001, -4.245], [2.001, 6.004, -4.245], [6.004, 4.002, -2.83], [6.004, 8.005, -2.83], [2.001, 4.002, -2.83], [2.001, 8.005, -2.83], [0.0, 0.0, -1.415], [0.0, 4.002, -1.415], [4.002, 0.0, -1.415], [4.002, 4.002, -1.415], [0.0, 2.001, 0.0], [0.0, 6.004, 0.0], [4.002, 2.001, 0.0], [4.002, 6.004, 0.0], [2.001, 6.004, 1.415], [2.001, 2.001, 1.415], [6.004, 6.004, 1.415], [6.004, 2.001, 1.415], [2.001, 8.005, 2.83], [2.001, 4.002, 2.83], [6.004, 8.005, 2.83], [6.004, 4.002, 2.83], [4.002, 4.002, 4.245], [4.002, 0.0, 4.245], [8.005, 4.002, 4.245], [8.005, 0.0, 4.245], [4.002, 6.011, 5.663], [4.004, 2.008, 5.663], [-0.0, 5.994, 5.663], [-0.002, 1.992, 5.663], [6.003, 1.99, 7.076], [6.003, 5.992, 7.074], [2.0, 2.011, 7.072], [2.0, 6.014, 7.073], [2.003, 4.013, 8.496], [2.005, 0.012, 8.497], [6.008, 3.988, 8.499], [6.008, 7.989, 8.501], [4.008, 3.84, 9.91], [0.008, 4.163, 9.913], [0.008, 0.161, 9.913], [4.009, 7.842, 9.911], [3.938, 5.746, 11.355], [3.937, 1.744, 11.355], [7.943, 6.256, 11.357], [7.943, 2.254, 11.358], [5.948, 6.944, 13.062], [1.941, 5.07, 13.066], [1.941, 1.066, 13.066], [5.949, 2.943, 13.063], [4.534, 0.97, 13.957], [4.533, 4.973, 13.958], [0.524, 3.036, 13.97], [0.522, 7.038, 13.971], [3.083, 3.001, 14.777], [3.083, 7.005, 14.777], [7.087, 1.007, 14.798], [7.087, 5.008, 14.798], [1.671, 4.991, 15.655], [5.677, 7.018, 15.654], [1.67, 0.989, 15.656], [5.676, 3.015, 15.655], [0.192, 3.002, 16.565], [4.2, 5.005, 16.536], [0.192, 7.003, 16.566], [4.2, 1.002, 16.536], [2.733, 6.993, 17.419], [6.722, 1.009, 17.447], [2.733, 2.99, 17.419], [6.721, 5.011, 17.448], [1.246, 5.0, 18.275], [5.257, 7.005, 18.28], [1.246, 0.998, 18.276], [5.257, 3.002, 18.28], [3.798, 0.994, 19.135], [7.76, 3.003, 19.181], [3.798, 4.996, 19.135], [7.759, 7.005, 19.181], [2.303, 7.001, 20.006], [6.301, 0.999, 20.073], [2.303, 2.998, 20.006], [6.301, 5.001, 20.074], [4.853, 2.997, 20.907], [0.798, 5.0, 20.869], [4.853, 7.0, 20.907], [0.798, 0.998, 20.869], [3.37, 0.997, 21.677], [7.345, 2.998, 21.85], [3.37, 4.999, 21.677], [7.346, 7.0, 21.85]]}, "structure_relaxed_in_r2scan": {"lattice_angstrom": [[8.005, 0.0, 0.0], [0.0, 8.005, 0.0], [2.745, -1.002, 37.918]], "species": ["Pd", "Pd", "Pd", "Pd", "Zn", "Zn", "Zn", "Zn", "Pd", "Pd", "Pd", "Pd", "Zn", "Zn", "Te", "Te", "Te", "Te", "Be", "Be", "Be", "Be", "Te", "Te", "Te", "Te", "Be", "Be", "Be", "Be", "Te", "Te", "Te", "Te", "Be", "Be", "Be", "Be", "Te", "Te", "Te", "Te", "Be", "Be", "Be", "Be", "Te", "Te", "Te", "Te", "Be", "Be", "Be", "Be", "Te", "Te", "Te", "Te", "Be", "Be", "Be", "Be", "Te", "Te", "Te", "Te", "Be", "Be", "Be", "Be", "Te", "Te", "Te", "Te", "Be", "Be", "Be", "Be", "Te", "Te", "Te", "Te", "Zn", "Zn", "Zn", "Zn", "Pd", "Pd", "Pd", "Pd", "Zn", "Zn", "Zn", "Zn", "Pd", "Pd", "Pd", "Pd", "Zn", "Zn", "Zn", "Zn", "Pd", "Pd", "Pd", "Pd", "Zn", "Zn", "Zn", "Zn", "Pd", "Pd", "Pd", "Pd", "Zn", "Zn", "Zn", "Zn", "Pd", "Pd", "Pd", "Pd", "Zn", "Zn", "Zn", "Zn"], "cartesian_positions_angstrom": [[7.097, 8.006, -15.364], [7.097, 4.003, -15.364], [3.139, 2.001, -15.183], [3.139, 6.004, -15.183], [5.678, 6.004, -14.394], [5.678, 2.001, -14.394], [1.779, 4.003, -14.267], [1.779, 8.006, -14.267], [0.258, 6.004, -13.792], [0.258, 2.002, -13.792], [4.337, 4.004, -13.39], [4.337, 8.006, -13.39], [6.998, 8.006, -12.746], [6.997, 4.004, -12.746], [4.076, 2.005, -11.522], [4.076, 6.007, -11.522], [8.015, 6.005, -11.139], [8.015, 2.003, -11.139], [2.138, 2.004, -9.967], [2.138, 6.006, -9.967], [5.917, 2.002, -9.914], [5.917, 6.005, -9.914], [2.071, 0.002, -8.53], [2.072, 4.004, -8.53], [5.972, 8.006, -8.489], [5.972, 4.004, -8.489], [0.017, 0.001, -7.123], [0.017, 4.003, -7.123], [4.011, 0.001, -7.05], [4.011, 4.003, -7.05], [4.003, 6.005, -5.644], [4.003, 2.002, -5.643], [0.009, 6.004, -5.687], [0.009, 2.002, -5.687], [6.004, 2.001, -4.245], [6.004, 6.004, -4.245], [2.001, 2.001, -4.245], [2.001, 6.004, -4.245], [6.004, 4.002, -2.83], [6.004, 8.005, -2.83], [2.001, 4.002, -2.83], [2.001, 8.005, -2.83], [0.0, 0.0, -1.415], [0.0, 4.002, -1.415], [4.002, 0.0, -1.415], [4.002, 4.002, -1.415], [0.0, 2.001, 0.0], [0.0, 6.004, 0.0], [4.002, 2.001, 0.0], [4.002, 6.004, 0.0], [2.001, 6.004, 1.415], [2.001, 2.001, 1.415], [6.004, 6.004, 1.415], [6.004, 2.001, 1.415], [2.001, 8.005, 2.83], [2.001, 4.002, 2.83], [6.004, 8.005, 2.83], [6.004, 4.002, 2.83], [4.002, 4.002, 4.245], [4.002, 0.0, 4.245], [8.005, 4.002, 4.245], [8.005, 0.0, 4.245], [4.004, 6.011, 5.663], [4.004, 2.009, 5.663], [0.001, 5.995, 5.663], [0.0, 1.992, 5.663], [6.005, 1.994, 7.075], [6.005, 5.996, 7.075], [2.003, 2.005, 7.073], [2.003, 6.008, 7.074], [2.006, 4.01, 8.498], [2.006, 0.008, 8.499], [6.008, 3.991, 8.5], [6.008, 7.993, 8.5], [4.011, 3.826, 9.914], [0.008, 4.17, 9.915], [0.008, 0.168, 9.915], [4.011, 7.828, 9.915], [3.945, 5.734, 11.35], [3.944, 1.732, 11.35], [7.95, 6.265, 11.352], [7.95, 2.263, 11.352], [5.95, 6.961, 13.08], [1.936, 5.045, 13.073], [1.936, 1.043, 13.074], [5.95, 2.959, 13.08], [4.535, 0.984, 13.95], [4.535, 4.986, 13.95], [0.521, 3.022, 13.967], [0.521, 7.025, 13.967], [3.095, 3.01, 14.771], [3.095, 7.012, 14.771], [7.1, 0.998, 14.802], [7.1, 5.0, 14.802], [1.67, 4.993, 15.66], [5.675, 7.019, 15.668], [1.67, 0.99, 15.66], [5.675, 3.016, 15.668], [0.205, 2.995, 16.564], [4.211, 5.01, 16.529], [0.205, 6.997, 16.564], [4.211, 1.008, 16.529], [2.757, 6.994, 17.404], [6.736, 1.008, 17.446], [2.757, 2.991, 17.404], [6.736, 5.011, 17.446], [1.254, 4.998, 18.281], [5.265, 7.006, 18.31], [1.254, 0.995, 18.281], [5.265, 3.004, 18.31], [3.796, 0.995, 19.142], [7.748, 3.006, 19.189], [3.796, 4.997, 19.142], [7.748, 7.009, 19.189], [2.287, 7.006, 19.994], [6.282, 1.001, 20.091], [2.287, 3.003, 19.994], [6.282, 5.004, 20.091], [4.821, 3.0, 20.957], [0.785, 5.006, 20.866], [4.821, 7.003, 20.957], [0.785, 1.004, 20.866], [3.332, 1.002, 21.676], [7.33, 2.999, 21.866], [3.332, 5.005, 21.676], [7.33, 7.002, 21.866]]}}, {"contact_face": "(100)", "contact_strains_percent": [1.4, -1.8], "area_angstrom2": 96.1, "formula": "Be48Pd44Te54Zn40", "electron_barrier_eV": 1.79, "hole_barrier_eV": 0.62, "interface_energy_J_per_m2": 0.98, "k_mesh": [6, 2, 1], "largest_force_eV_per_angstrom": 0.07, "relaxation_settled": true, "thickest_mixed_layer_angstrom": 0.0, "contact_atoms": 84, "contact_atoms_over_3.6_angstrom_from_the_semiconductors": 58, "structure_from_the_learned_potential": {"lattice_angstrom": [[4.002, 4.002, 0.0], [-12.007, 12.007, 0.0], [1.991, -6.01, 37.78]], "species": ["Pd", "Pd", "Pd", "Pd", "Pd", "Pd", "Pd", "Pd", "Pd", "Pd", "Zn", "Zn", "Zn", "Zn", "Zn", "Zn", "Zn", "Zn", "Zn", "Zn", "Pd", "Pd", "Pd", "Pd", "Pd", "Pd", "Pd", "Te", "Te", "Te", "Te", "Te", "Te", "Be", "Be", "Be", "Be", "Be", "Be", "Te", "Te", "Te", "Te", "Te", "Te", "Be", "Be", "Be", "Be", "Be", "Be", "Te", "Te", "Te", "Te", "Te", "Te", "Be", "Be", "Be", "Be", "Be", "Be", "Te", "Te", "Te", "Te", "Te", "Te", "Be", "Be", "Be", "Be", "Be", "Be", "Te", "Te", "Te", "Te", "Te", "Te", "Be", "Be", "Be", "Be", "Be", "Be", "Te", "Te", "Te", "Te", "Te", "Te", "Be", "Be", "Be", "Be", "Be", "Be", "Te", "Te", "Te", "Te", "Te", "Te", "Be", "Be", "Be", "Be", "Be", "Be", "Te", "Te", "Te", "Te", "Te", "Te", "Be", "Be", "Be", "Be", "Be", "Be", "Te", "Te", "Te", "Te", "Te", "Te", "Pd", "Pd", "Pd", "Pd", "Pd", "Pd", "Pd", "Zn", "Zn", "Zn", "Zn", "Zn", "Zn", "Zn", "Zn", "Zn", "Zn", "Pd", "Pd", "Pd", "Pd", "Pd", "Pd", "Pd", "Pd", "Pd", "Pd", "Zn", "Zn", "Zn", "Zn", "Zn", "Zn", "Zn", "Zn", "Zn", "Zn", "Pd", "Pd", "Pd", "Pd", "Pd", "Pd", "Pd", "Pd", "Pd", "Pd", "Zn", "Zn", "Zn", "Zn", "Zn", "Zn", "Zn", "Zn", "Zn", "Zn"], "cartesian_positions_angstrom": [[-1.191, 5.188, -16.067], [1.2, 2.825, -16.065], [-3.657, 7.685, -15.998], [-8.341, 12.338, -15.995], [-3.997, 12.011, -15.978], [-5.998, 10.011, -15.976], [-1.616, 9.634, -15.983], [-6.38, 14.392, -15.98], [0.749, 7.273, -15.987], [3.261, 4.742, -15.984], [-3.443, 5.502, -14.555], [-8.554, 14.518, -14.547], [-1.476, 7.468, -14.537], [-10.52, 12.552, -14.532], [-6.162, 12.195, -14.508], [-5.834, 7.827, -14.508], [-1.068, 2.935, -14.537], [1.075, 5.081, -14.534], [-8.19, 10.18, -14.482], [-3.801, 9.837, -14.482], [1.153, 2.818, -13.352], [-1.152, 5.199, -13.351], [-3.999, 12.008, -13.141], [-3.706, 7.667, -13.154], [-8.289, 12.348, -13.153], [-3.366, 3.413, -13.093], [3.37, 4.605, -13.092], [-8.04, 10.15, -11.51], [-3.964, 9.863, -11.51], [-8.097, 14.372, -11.41], [-3.907, 5.646, -11.41], [0.02, 5.793, -11.055], [-0.013, 2.226, -11.053], [-6.003, 10.008, -10.115], [-10.015, 10.11, -10.064], [-1.992, 9.903, -10.064], [-2.061, 5.947, -9.833], [-9.943, 14.068, -9.83], [2.003, 6.003, -9.694], [-5.996, 12.033, -8.656], [-6.007, 7.981, -8.657], [-9.961, 12.015, -8.503], [-2.041, 7.998, -8.502], [-2.04, 4.008, -8.341], [2.046, 3.998, -8.339], [-4.0, 12.009, -7.192], [-4.061, 8.022, -7.129], [-7.943, 11.993, -7.13], [-0.072, 8.016, -7.024], [-11.93, 11.998, -7.023], [0.002, 4.004, -6.989], [-7.989, 9.99, -5.706], [-7.979, 13.978, -5.66], [-4.026, 6.034, -5.66], [-4.017, 10.023, -5.705], [0.014, 1.99, -5.621], [-0.012, 6.015, -5.622], [-2.001, 10.006, -4.245], [-6.004, 10.006, -4.245], [2.001, 6.004, -4.245], [-2.001, 6.004, -4.245], [-6.004, 14.008, -4.245], [2.001, 2.001, -4.245], [-6.004, 8.005, -2.83], [-6.004, 12.007, -2.83], [-2.001, 4.002, -2.83], [-2.001, 8.005, -2.83], [-10.006, 12.007, -2.83], [2.001, 4.002, -2.83], [0.0, 8.005, -1.415], [-4.002, 8.005, -1.415], [4.002, 4.002, -1.415], [0.0, 4.002, -1.415], [-4.002, 12.007, -1.415], [-8.005, 12.007, -1.415], [-4.002, 6.004, 0.0], [-4.002, 10.006, 0.0], [0.0, 2.001, 0.0], [0.0, 6.004, 0.0], [-8.005, 10.006, 0.0], [-8.005, 14.008, 0.0], [2.001, 6.004, 1.415], [-2.001, 6.004, 1.415], [-6.004, 14.008, 1.415], [2.001, 2.001, 1.415], [-2.001, 10.006, 1.415], [-6.004, 10.006, 1.415], [-2.001, 4.002, 2.83], [-2.001, 8.005, 2.83], [-10.006, 12.007, 2.83], [2.001, 4.002, 2.83], [-6.004, 8.005, 2.83], [-6.004, 12.007, 2.83], [4.002, 4.002, 4.245], [0.0, 4.002, 4.245], [-4.002, 12.007, 4.245], [-8.005, 12.007, 4.245], [0.0, 8.005, 4.245], [-4.002, 8.005, 4.245], [-0.032, 2.025, 5.659], [-0.017, 6.018, 5.704], [-7.994, 9.992, 5.62], [-8.018, 14.02, 5.621], [-3.987, 5.987, 5.704], [-3.973, 9.98, 5.659], [-10.008, 10.005, 6.99], [1.988, 2.074, 7.025], [-5.995, 9.93, 7.024], [-2.019, 2.061, 7.13], [-1.987, 9.944, 7.13], [-2.003, 6.003, 7.191], [-6.002, 11.963, 8.339], [-10.012, 12.045, 8.34], [2.005, 4.042, 8.501], [-6.013, 7.959, 8.501], [-1.981, 4.006, 8.656], [-2.029, 7.996, 8.656], [-8.007, 12.002, 9.697], [-4.063, 11.946, 9.831], [0.054, 0.057, 9.831], [0.099, 3.989, 10.065], [-4.111, 8.014, 10.067], [-4.007, 4.0, 10.119], [-7.798, 13.986, 11.052], [-8.219, 10.019, 11.053], [-4.368, 10.099, 11.412], [0.355, 1.9, 11.41], [-4.15, 6.037, 11.512], [0.141, 5.961, 11.512], [-6.61, 10.645, 13.099], [-9.408, 13.366, 13.1], [-2.348, 10.295, 13.157], [-1.663, 1.701, 13.157], [-2.005, 5.999, 13.144], [-7.198, 15.165, 13.345], [-8.823, 8.849, 13.35], [0.168, 5.808, 14.48], [-4.18, 6.195, 14.481], [-7.082, 12.939, 14.533], [-8.938, 11.074, 14.535], [-1.824, 3.835, 14.505], [-2.189, 8.167, 14.506], [-6.55, 8.526, 14.534], [2.539, 3.478, 14.537], [0.504, 1.446, 14.551], [-4.516, 10.559, 14.552], [-6.746, 10.752, 15.991], [-9.274, 13.258, 15.991], [-4.385, 8.386, 15.982], [0.373, 3.621, 15.983], [-0.004, 8.004, 15.976], [-2.006, 6.002, 15.978], [2.323, 5.661, 15.998], [-6.336, 6.345, 15.998], [-4.827, 12.812, 16.067], [-11.193, 11.199, 16.067], [-2.194, 8.18, 17.445], [0.167, 5.814, 17.436], [2.586, 3.437, 17.444], [-7.038, 12.983, 17.447], [-4.561, 10.589, 17.441], [-4.179, 6.192, 17.436], [-1.816, 3.824, 17.446], [0.551, 1.415, 17.442], [-8.979, 11.026, 17.448], [-6.595, 8.566, 17.443], [-2.007, 6.002, 18.89], [0.38, 3.614, 18.889], [-9.246, 13.24, 18.892], [-6.774, 10.767, 18.892], [-4.394, 8.388, 18.89], [-0.006, 8.003, 18.889], [2.36, 5.636, 18.89], [-7.207, 15.203, 18.891], [-4.81, 12.807, 18.891], [-2.372, 10.368, 18.891], [-2.195, 8.174, 20.344], [0.173, 5.813, 20.332], [2.581, 3.446, 20.338], [-7.03, 12.974, 20.335], [-4.569, 10.591, 20.339], [-4.184, 6.191, 20.335], [-1.815, 3.828, 20.341], [0.558, 1.412, 20.336], [-8.986, 11.034, 20.336], [-6.591, 8.556, 20.34]]}, "structure_relaxed_in_r2scan": {"lattice_angstrom": [[4.002, 4.002, 0.0], [-12.007, 12.007, 0.0], [1.991, -6.007, 37.752]], "species": ["Pd", "Pd", "Pd", "Pd", "Pd", "Pd", "Pd", "Pd", "Pd", "Pd", "Zn", "Zn", "Zn", "Zn", "Zn", "Zn", "Zn", "Zn", "Zn", "Zn", "Pd", "Pd", "Pd", "Pd", "Pd", "Pd", "Pd", "Te", "Te", "Te", "Te", "Te", "Te", "Be", "Be", "Be", "Be", "Be", "Be", "Te", "Te", "Te", "Te", "Te", "Te", "Be", "Be", "Be", "Be", "Be", "Be", "Te", "Te", "Te", "Te", "Te", "Te", "Be", "Be", "Be", "Be", "Be", "Be", "Te", "Te", "Te", "Te", "Te", "Te", "Be", "Be", "Be", "Be", "Be", "Be", "Te", "Te", "Te", "Te", "Te", "Te", "Be", "Be", "Be", "Be", "Be", "Be", "Te", "Te", "Te", "Te", "Te", "Te", "Be", "Be", "Be", "Be", "Be", "Be", "Te", "Te", "Te", "Te", "Te", "Te", "Be", "Be", "Be", "Be", "Be", "Be", "Te", "Te", "Te", "Te", "Te", "Te", "Be", "Be", "Be", "Be", "Be", "Be", "Te", "Te", "Te", "Te", "Te", "Te", "Pd", "Pd", "Pd", "Pd", "Pd", "Pd", "Pd", "Zn", "Zn", "Zn", "Zn", "Zn", "Zn", "Zn", "Zn", "Zn", "Zn", "Pd", "Pd", "Pd", "Pd", "Pd", "Pd", "Pd", "Pd", "Pd", "Pd", "Zn", "Zn", "Zn", "Zn", "Zn", "Zn", "Zn", "Zn", "Zn", "Zn", "Pd", "Pd", "Pd", "Pd", "Pd", "Pd", "Pd", "Pd", "Pd", "Pd", "Zn", "Zn", "Zn", "Zn", "Zn", "Zn", "Zn", "Zn", "Zn", "Zn"], "cartesian_positions_angstrom": [[-1.177, 5.173, -16.038], [1.186, 2.836, -16.037], [-3.656, 7.673, -15.994], [-8.342, 12.344, -15.993], [-3.998, 12.009, -15.98], [-5.999, 10.008, -15.957], [-1.627, 9.625, -15.987], [-6.369, 14.394, -15.986], [0.777, 7.257, -15.931], [3.235, 4.755, -15.932], [-3.499, 5.501, -14.546], [-8.499, 14.516, -14.544], [-1.484, 7.489, -14.533], [-10.515, 12.527, -14.532], [-6.167, 12.208, -14.506], [-5.832, 7.809, -14.506], [-1.034, 2.928, -14.443], [1.044, 5.08, -14.442], [-8.187, 10.186, -14.461], [-3.81, 9.83, -14.461], [1.27, 2.756, -13.332], [-1.26, 5.252, -13.335], [-3.999, 12.008, -13.149], [-3.707, 7.653, -13.141], [-8.293, 12.362, -13.14], [-3.407, 3.418, -13.026], [3.415, 4.593, -13.027], [-8.046, 10.152, -11.506], [-3.958, 9.862, -11.506], [-8.117, 14.395, -11.386], [-3.888, 5.62, -11.386], [0.027, 5.648, -11.054], [-0.024, 2.362, -11.052], [-6.002, 10.007, -10.117], [-10.016, 10.113, -10.059], [-1.988, 9.9, -10.059], [-2.046, 5.917, -9.816], [-9.959, 14.096, -9.816], [2.003, 6.003, -9.687], [-5.997, 12.036, -8.664], [-6.007, 7.977, -8.664], [-9.966, 12.032, -8.514], [-2.039, 7.98, -8.514], [-2.052, 3.993, -8.331], [2.053, 4.012, -8.33], [-4.001, 12.008, -7.196], [-4.06, 8.016, -7.137], [-7.944, 11.996, -7.137], [-0.081, 8.009, -7.02], [-11.924, 12.004, -7.021], [0.0, 4.002, -6.99], [-7.99, 9.992, -5.712], [-7.978, 13.98, -5.665], [-4.028, 6.031, -5.665], [-4.016, 10.021, -5.712], [0.016, 1.994, -5.622], [-0.015, 6.011, -5.622], [-2.001, 10.006, -4.245], [-6.004, 10.006, -4.245], [2.001, 6.004, -4.245], [-2.001, 6.004, -4.245], [-6.004, 14.008, -4.245], [2.001, 2.001, -4.245], [-6.004, 8.005, -2.83], [-6.004, 12.007, -2.83], [-2.001, 4.002, -2.83], [-2.001, 8.005, -2.83], [-10.006, 12.007, -2.83], [2.001, 4.002, -2.83], [0.0, 8.005, -1.415], [-4.002, 8.005, -1.415], [4.002, 4.002, -1.415], [0.0, 4.002, -1.415], [-4.002, 12.007, -1.415], [-8.005, 12.007, -1.415], [-4.002, 6.004, 0.0], [-4.002, 10.006, 0.0], [0.0, 2.001, 0.0], [0.0, 6.004, 0.0], [-8.005, 10.006, 0.0], [-8.005, 14.008, 0.0], [2.001, 6.004, 1.415], [-2.001, 6.004, 1.415], [-6.004, 14.008, 1.415], [2.001, 2.001, 1.415], [-2.001, 10.006, 1.415], [-6.004, 10.006, 1.415], [-2.001, 4.002, 2.83], [-2.001, 8.005, 2.83], [-10.006, 12.007, 2.83], [2.001, 4.002, 2.83], [-6.004, 8.005, 2.83], [-6.004, 12.007, 2.83], [4.002, 4.002, 4.245], [0.0, 4.002, 4.245], [-4.002, 12.007, 4.245], [-8.005, 12.007, 4.245], [0.0, 8.005, 4.245], [-4.002, 8.005, 4.245], [-0.029, 2.027, 5.666], [-0.016, 6.017, 5.713], [-7.999, 9.99, 5.623], [-8.014, 14.024, 5.623], [-3.989, 5.989, 5.712], [-3.976, 9.979, 5.666], [-10.008, 10.005, 6.991], [1.996, 2.081, 7.023], [-6.002, 9.924, 7.022], [-2.014, 2.058, 7.139], [-1.992, 9.946, 7.138], [-2.003, 6.003, 7.198], [-6.016, 11.956, 8.334], [-10.0, 12.056, 8.334], [2.022, 4.039, 8.516], [-6.03, 7.966, 8.515], [-1.976, 4.006, 8.666], [-2.033, 7.999, 8.666], [-8.008, 12.004, 9.691], [-4.092, 11.959, 9.819], [0.083, 0.044, 9.82], [0.103, 3.989, 10.063], [-4.112, 8.015, 10.062], [-4.006, 4.001, 10.121], [-7.65, 13.981, 11.058], [-8.367, 10.028, 11.056], [-4.392, 10.118, 11.39], [0.381, 1.885, 11.391], [-4.152, 6.045, 11.51], [0.141, 5.959, 11.51], [-6.596, 10.598, 13.032], [-9.424, 13.416, 13.031], [-2.359, 10.297, 13.147], [-1.653, 1.708, 13.147], [-2.006, 6.003, 13.155], [-7.258, 15.275, 13.339], [-8.762, 8.74, 13.339], [0.173, 5.815, 14.467], [-4.186, 6.19, 14.467], [-7.086, 12.97, 14.448], [-8.935, 11.044, 14.447], [-1.809, 3.834, 14.513], [-2.205, 8.172, 14.513], [-6.527, 8.518, 14.539], [2.514, 3.488, 14.54], [0.5, 1.501, 14.553], [-4.513, 10.504, 14.552], [-6.76, 10.778, 15.938], [-9.26, 13.234, 15.938], [-4.391, 8.374, 15.994], [0.378, 3.632, 15.994], [-0.006, 8.004, 15.964], [-2.007, 6.003, 15.988], [2.33, 5.66, 16.001], [-6.343, 6.346, 16.0], [-4.842, 12.826, 16.043], [-11.179, 11.186, 16.044], [-2.2, 8.185, 17.442], [0.172, 5.812, 17.436], [2.612, 3.418, 17.42], [-7.051, 12.976, 17.418], [-4.581, 10.608, 17.423], [-4.185, 6.194, 17.436], [-1.814, 3.82, 17.442], [0.567, 1.397, 17.424], [-8.97, 11.035, 17.418], [-6.626, 8.587, 17.42], [-2.007, 6.003, 18.88], [0.405, 3.591, 18.88], [-9.243, 13.239, 18.88], [-6.777, 10.773, 18.881], [-4.419, 8.414, 18.88], [-0.006, 8.004, 18.88], [2.374, 5.623, 18.88], [-7.182, 15.18, 18.88], [-4.837, 12.834, 18.88], [-2.386, 10.384, 18.88], [-2.198, 8.181, 20.325], [0.176, 5.809, 20.318], [2.599, 3.428, 20.337], [-7.04, 12.965, 20.344], [-4.591, 10.621, 20.341], [-4.189, 6.196, 20.318], [-1.816, 3.824, 20.324], [0.578, 1.384, 20.34], [-8.981, 11.046, 20.344], [-6.612, 8.576, 20.337]]}}, {"contact_face": "(001)", "contact_strains_percent": [-1.8, -1.8], "area_angstrom2": 64.1, "formula": "Be31Pd38Te32Zn32", "electron_barrier_eV": 1.7, "hole_barrier_eV": 0.71, "interface_energy_J_per_m2": 1.05, "rough_electron_barriers_at_the_semiconductors_upper_and_lower_faces_from_the_field_in_its_middle_eV": [1.8, 1.6], "k_mesh": [4, 4, 1], "largest_force_eV_per_angstrom": 0.089, "relaxation_settled": true, "thickest_mixed_layer_angstrom": 0.0, "contact_atoms": 70, "contact_atoms_over_3.6_angstrom_from_the_semiconductors": 49, "structure_from_the_learned_potential": {"lattice_angstrom": [[8.005, 0.0, 0.0], [0.0, 8.005, 0.0], [3.988, -1.958, 38.056]], "species": ["Zn", "Zn", "Zn", "Zn", "Zn", "Zn", "Zn", "Zn", "Pd", "Pd", "Pd", "Pd", "Pd", "Pd", "Te", "Te", "Te", "Te", "Be", "Be", "Be", "Be", "Te", "Te", "Te", "Te", "Be", "Be", "Be", "Be", "Te", "Te", "Te", "Te", "Be", "Be", "Be", "Be", "Te", "Te", "Te", "Te", "Be", "Be", "Be", "Be", "Te", "Te", "Te", "Te", "Be", "Be", "Be", "Be", "Te", "Te", "Te", "Te", "Be", "Be", "Be", "Be", "Te", "Te", "Te", "Te", "Be", "Be", "Be", "Be", "Te", "Te", "Te", "Te", "Be", "Be", "Be", "Pd", "Pd", "Pd", "Pd", "Pd", "Pd", "Pd", "Pd", "Zn", "Zn", "Zn", "Zn", "Zn", "Zn", "Zn", "Zn", "Pd", "Pd", "Pd", "Pd", "Pd", "Pd", "Pd", "Pd", "Zn", "Zn", "Zn", "Zn", "Zn", "Zn", "Zn", "Zn", "Pd", "Pd", "Pd", "Pd", "Pd", "Pd", "Pd", "Pd", "Zn", "Zn", "Zn", "Zn", "Zn", "Zn", "Zn", "Zn", "Pd", "Pd", "Pd", "Pd", "Pd", "Pd", "Pd", "Pd"], "cartesian_positions_angstrom": [[7.945, 6.002, -14.841], [0.082, 2.0, -14.838], [6.014, 7.922, -14.824], [4.084, 6.002, -14.838], [3.943, 2.0, -14.84], [6.014, 4.082, -14.822], [2.012, 0.079, -14.822], [2.012, 3.921, -14.824], [2.01, 6.001, -13.374], [6.013, 1.999, -13.374], [0.01, 8.003, -13.175], [4.013, 8.004, -13.175], [0.011, 4.002, -13.175], [4.013, 4.001, -13.175], [3.998, 2.002, -11.337], [8.0, 6.004, -11.337], [8.014, 2.002, -11.336], [4.011, 6.003, -11.336], [2.002, 6.007, -9.932], [6.004, 2.0, -9.933], [2.003, 2.0, -9.912], [6.004, 6.005, -9.913], [2.002, 4.003, -8.502], [6.006, -0.001, -8.497], [6.008, 4.004, -8.503], [2.004, 0.003, -8.497], [0.002, 4.004, -7.079], [0.002, 0.002, -7.076], [4.004, 4.003, -7.082], [4.004, 0.002, -7.074], [4.003, 6.0, -5.665], [4.004, 2.005, -5.665], [0.002, 6.002, -5.664], [0.001, 2.003, -5.663], [6.004, 2.001, -4.245], [6.004, 6.004, -4.245], [2.001, 2.001, -4.245], [2.001, 6.004, -4.245], [6.004, 4.002, -2.83], [6.004, 8.005, -2.83], [2.001, 4.002, -2.83], [2.001, 8.005, -2.83], [0.0, 0.0, -1.415], [0.0, 4.002, -1.415], [4.002, 0.0, -1.415], [4.002, 4.002, -1.415], [0.0, 2.001, 0.0], [0.0, 6.004, 0.0], [4.002, 2.001, 0.0], [4.002, 6.004, 0.0], [2.001, 6.004, 1.415], [2.001, 2.001, 1.415], [6.004, 6.004, 1.415], [6.004, 2.001, 1.415], [2.001, 8.005, 2.83], [2.001, 4.002, 2.83], [6.004, 8.005, 2.83], [6.004, 4.002, 2.83], [4.002, 4.002, 4.245], [4.002, 0.0, 4.245], [8.005, 4.002, 4.245], [8.005, 0.0, 4.245], [4.0, 6.008, 5.663], [4.0, 1.995, 5.664], [-0.001, 6.012, 5.667], [-0.001, 1.992, 5.669], [1.996, 6.054, 7.083], [6.003, 6.057, 7.082], [6.003, 1.952, 7.085], [1.997, 1.947, 7.089], [5.996, 4.005, 8.436], [2.002, 4.002, 8.436], [5.926, 8.005, 8.539], [2.078, 7.999, 8.544], [7.999, 0.03, 9.844], [7.996, 4.035, 9.919], [3.994, 4.036, 9.976], [6.008, 4.043, 11.183], [1.977, 4.041, 11.183], [7.994, 2.045, 11.222], [6.011, 0.041, 11.238], [3.992, 6.064, 11.208], [1.972, 0.042, 11.241], [7.995, 6.034, 11.223], [3.994, 2.022, 11.23], [1.996, 2.052, 12.876], [5.991, 2.052, 12.876], [3.993, 4.05, 12.862], [5.986, 6.034, 12.871], [2.001, 6.033, 12.872], [3.994, 0.037, 12.903], [7.994, 0.041, 12.911], [7.996, 4.042, 12.915], [3.995, 6.04, 14.638], [1.999, 4.042, 14.601], [3.995, 2.045, 14.633], [1.995, 0.039, 14.579], [7.997, 6.041, 14.642], [5.99, 4.042, 14.601], [7.997, 2.043, 14.647], [5.994, 0.039, 14.581], [5.996, 6.053, 16.338], [3.991, 4.044, 16.341], [5.994, 2.035, 16.338], [4.0, 0.043, 16.338], [1.996, 6.044, 16.337], [8.003, 4.045, 16.342], [1.998, 2.044, 16.337], [7.994, 0.04, 16.335], [3.996, 6.045, 18.067], [1.996, 4.043, 18.089], [3.996, 2.041, 18.068], [1.995, 0.04, 18.054], [7.999, 6.045, 18.064], [5.997, 4.043, 18.054], [7.999, 2.041, 18.062], [5.997, 0.04, 18.089], [5.999, 6.028, 19.794], [4.015, 4.045, 19.796], [6.0, 2.06, 19.794], [3.98, 0.042, 19.795], [1.996, 6.063, 19.794], [7.983, 4.045, 19.793], [1.995, 2.025, 19.794], [8.017, 0.042, 19.795], [3.999, 6.045, 21.546], [1.997, 4.044, 21.467], [3.998, 2.042, 21.545], [1.998, 0.04, 21.532], [8.0, 6.044, 21.545], [6.001, 4.042, 21.53], [8.001, 2.043, 21.545], [6.0, 0.041, 21.469]]}, "structure_relaxed_in_r2scan": {"lattice_angstrom": [[8.005, 0.0, 0.0], [0.0, 8.005, 0.0], [3.993, -1.973, 38.05]], "species": ["Zn", "Zn", "Zn", "Zn", "Zn", "Zn", "Zn", "Zn", "Pd", "Pd", "Pd", "Pd", "Pd", "Pd", "Te", "Te", "Te", "Te", "Be", "Be", "Be", "Be", "Te", "Te", "Te", "Te", "Be", "Be", "Be", "Be", "Te", "Te", "Te", "Te", "Be", "Be", "Be", "Be", "Te", "Te", "Te", "Te", "Be", "Be", "Be", "Be", "Te", "Te", "Te", "Te", "Be", "Be", "Be", "Be", "Te", "Te", "Te", "Te", "Be", "Be", "Be", "Be", "Te", "Te", "Te", "Te", "Be", "Be", "Be", "Be", "Te", "Te", "Te", "Te", "Be", "Be", "Be", "Pd", "Pd", "Pd", "Pd", "Pd", "Pd", "Pd", "Pd", "Zn", "Zn", "Zn", "Zn", "Zn", "Zn", "Zn", "Zn", "Pd", "Pd", "Pd", "Pd", "Pd", "Pd", "Pd", "Pd", "Zn", "Zn", "Zn", "Zn", "Zn", "Zn", "Zn", "Zn", "Pd", "Pd", "Pd", "Pd", "Pd", "Pd", "Pd", "Pd", "Zn", "Zn", "Zn", "Zn", "Zn", "Zn", "Zn", "Zn", "Pd", "Pd", "Pd", "Pd", "Pd", "Pd", "Pd", "Pd"], "cartesian_positions_angstrom": [[7.942, 6.002, -14.782], [0.07, 2.0, -14.781], [6.002, 7.915, -14.763], [4.071, 6.002, -14.778], [3.938, 2.0, -14.783], [6.002, 4.09, -14.763], [2.006, 0.083, -14.763], [2.006, 3.917, -14.764], [2.003, 6.002, -13.301], [6.006, 2.0, -13.305], [-0.003, 8.005, -13.107], [4.007, 8.008, -13.099], [-0.003, 4.0, -13.108], [4.006, 3.996, -13.098], [4.011, 2.0, -11.296], [8.028, 6.001, -11.314], [7.989, 2.002, -11.303], [3.987, 6.002, -11.31], [2.003, 6.007, -9.887], [6.003, 1.995, -9.889], [1.998, 1.998, -9.906], [6.007, 6.007, -9.919], [1.996, 3.999, -8.492], [6.004, -0.01, -8.48], [6.008, 4.009, -8.497], [2.002, 0.004, -8.477], [-0.001, 4.003, -7.072], [0.0, -0.003, -7.062], [4.003, 4.003, -7.082], [4.003, -0.003, -7.06], [3.999, 5.993, -5.661], [4.007, 2.01, -5.662], [0.002, 5.998, -5.659], [-0.005, 2.005, -5.661], [6.004, 2.001, -4.245], [6.004, 6.004, -4.245], [2.001, 2.001, -4.245], [2.001, 6.004, -4.245], [6.004, 4.002, -2.83], [6.004, 8.005, -2.83], [2.001, 4.002, -2.83], [2.001, 8.005, -2.83], [0.0, 0.0, -1.415], [0.0, 4.002, -1.415], [4.002, 0.0, -1.415], [4.002, 4.002, -1.415], [0.0, 2.001, 0.0], [0.0, 6.004, 0.0], [4.002, 2.001, 0.0], [4.002, 6.004, 0.0], [2.001, 6.004, 1.415], [2.001, 2.001, 1.415], [6.004, 6.004, 1.415], [6.004, 2.001, 1.415], [2.001, 8.005, 2.83], [2.001, 4.002, 2.83], [6.004, 8.005, 2.83], [6.004, 4.002, 2.83], [4.002, 4.002, 4.245], [4.002, 0.0, 4.245], [8.005, 4.002, 4.245], [8.005, 0.0, 4.245], [4.002, 6.015, 5.66], [4.001, 1.995, 5.661], [0.0, 6.012, 5.663], [0.001, 1.997, 5.664], [1.998, 6.061, 7.084], [6.008, 6.059, 7.082], [6.007, 1.952, 7.082], [1.998, 1.953, 7.084], [5.994, 4.008, 8.426], [2.007, 4.01, 8.421], [5.931, 8.009, 8.521], [2.069, 8.011, 8.533], [8.0, 0.016, 9.84], [8.002, 4.021, 9.926], [3.999, 4.021, 9.978], [6.016, 4.025, 11.161], [1.98, 4.024, 11.152], [7.999, 2.022, 11.186], [6.015, 0.023, 11.214], [3.998, 6.048, 11.192], [1.98, 0.024, 11.227], [8.0, 6.025, 11.187], [3.999, 2.004, 11.207], [1.999, 2.039, 12.85], [5.997, 2.03, 12.85], [3.993, 4.031, 12.839], [5.992, 6.021, 12.847], [2.003, 6.012, 12.848], [4.002, 0.02, 12.906], [7.996, 0.024, 12.904], [8.005, 4.025, 12.9], [3.999, 6.017, 14.64], [2.0, 4.027, 14.616], [3.998, 2.037, 14.636], [1.995, 0.023, 14.589], [7.999, 6.02, 14.651], [5.995, 4.027, 14.61], [7.999, 2.033, 14.655], [6.001, 0.023, 14.597], [5.994, 6.042, 16.361], [3.988, 4.027, 16.374], [5.992, 2.013, 16.36], [4.006, 0.027, 16.363], [2.001, 6.028, 16.359], [8.01, 4.029, 16.377], [2.003, 2.027, 16.359], [7.989, 0.025, 16.371], [3.996, 6.034, 18.097], [1.995, 4.028, 18.112], [3.996, 2.023, 18.099], [1.994, 0.026, 18.07], [7.999, 6.034, 18.092], [5.998, 4.028, 18.067], [7.999, 2.023, 18.09], [5.998, 0.026, 18.117], [5.997, 6.013, 19.824], [4.015, 4.029, 19.837], [5.998, 2.045, 19.824], [3.979, 0.026, 19.839], [1.995, 6.05, 19.825], [7.978, 4.029, 19.834], [1.994, 2.007, 19.825], [8.015, 0.027, 19.842], [3.995, 6.029, 21.591], [1.993, 4.029, 21.502], [3.995, 2.029, 21.59], [1.994, 0.026, 21.585], [7.998, 6.028, 21.587], [5.998, 4.029, 21.58], [7.998, 2.029, 21.587], [5.996, 0.027, 21.512]]}}, {"contact_face": "(001)", "contact_strains_percent": [3.5, 3.5], "area_angstrom2": 80.1, "formula": "Be40Pd36Te47Zn42", "electron_barrier_eV": 1.92, "hole_barrier_eV": 0.49, "interface_energy_J_per_m2": 1.16, "rough_electron_barriers_at_the_semiconductors_upper_and_lower_faces_from_the_field_in_its_middle_eV": [1.85, 1.99], "k_mesh": [4, 4, 1], "largest_force_eV_per_angstrom": 0.037, "relaxation_settled": true, "thickest_mixed_layer_angstrom": 0.2, "contact_atoms": 78, "contact_atoms_over_3.6_angstrom_from_the_semiconductors": 52, "structure_from_the_learned_potential": {"lattice_angstrom": [[4.002, 8.005, 0.0], [-8.005, 4.002, 0.0], [2.582, 2.67, 39.76]], "species": ["Zn", "Zn", "Zn", "Zn", "Zn", "Zn", "Zn", "Zn", "Zn", "Pd", "Pd", "Pd", "Pd", "Pd", "Pd", "Pd", "Pd", "Pd", "Zn", "Zn", "Zn", "Zn", "Zn", "Te", "Zn", "Zn", "Te", "Te", "Te", "Te", "Te", "Be", "Be", "Be", "Be", "Be", "Te", "Te", "Te", "Te", "Te", "Be", "Be", "Be", "Be", "Be", "Te", "Te", "Te", "Te", "Te", "Be", "Be", "Be", "Be", "Be", "Te", "Te", "Te", "Te", "Te", "Be", "Be", "Be", "Be", "Be", "Te", "Te", "Te", "Te", "Te", "Be", "Be", "Be", "Be", "Be", "Te", "Te", "Te", "Te", "Te", "Be", "Be", "Be", "Be", "Be", "Te", "Te", "Te", "Te", "Te", "Be", "Be", "Be", "Be", "Be", "Te", "Te", "Te", "Te", "Te", "Be", "Be", "Be", "Be", "Be", "Te", "Te", "Te", "Te", "Te", "Zn", "Zn", "Te", "Zn", "Zn", "Zn", "Zn", "Zn", "Zn", "Pd", "Pd", "Pd", "Pd", "Pd", "Pd", "Pd", "Pd", "Pd", "Zn", "Zn", "Zn", "Zn", "Zn", "Zn", "Zn", "Zn", "Zn", "Pd", "Pd", "Pd", "Pd", "Pd", "Pd", "Pd", "Pd", "Pd", "Zn", "Zn", "Zn", "Zn", "Zn", "Zn", "Zn", "Zn", "Zn", "Pd", "Pd", "Pd", "Pd", "Pd", "Pd", "Pd", "Pd", "Pd"], "cartesian_positions_angstrom": [[-5.916, 7.988, -16.736], [-4.556, 3.944, -16.75], [0.724, 8.008, -16.741], [-3.251, 6.624, -16.736], [-1.956, 2.619, -16.731], [-0.587, 5.335, -16.722], [-4.562, 10.683, -16.708], [-7.295, 5.264, -16.711], [-1.887, 9.324, -16.724], [-3.894, 8.646, -15.224], [0.07, 3.3, -15.223], [-1.253, 7.335, -15.196], [-6.5, 3.299, -15.158], [-2.607, 4.614, -15.138], [-5.267, 5.9, -15.154], [-3.921, 1.975, -15.106], [1.421, 6.064, -15.13], [2.653, 8.642, -15.09], [-0.661, 5.301, -13.66], [-3.187, 6.697, -13.667], [-7.292, 5.158, -13.627], [-4.464, 10.72, -13.635], [-1.843, 2.686, -13.585], [-5.913, 7.99, -13.549], [0.545, 7.97, -13.398], [-4.538, 3.997, -13.403], [0.016, 9.981, -11.524], [-3.962, 5.88, -11.294], [-0.032, 2.083, -11.294], [-0.002, 6.113, -11.276], [-3.992, 9.893, -11.247], [-1.974, 10.024, -9.976], [-2.052, 1.963, -9.948], [-6.006, 6.062, -9.931], [2.036, 5.991, -9.909], [-1.991, 6.003, -9.881], [-5.981, 4.016, -8.53], [-1.99, 3.975, -8.495], [-1.996, 8.031, -8.494], [1.975, 8.002, -8.488], [2.003, 4.008, -8.466], [-7.999, 4.005, -7.109], [-3.996, 4.009, -7.084], [-3.995, 8.02, -7.072], [-0.0, 3.984, -7.067], [-0.009, 8.005, -7.065], [-0.002, 10.012, -5.654], [-3.996, 6.009, -5.66], [-4.0, 10.019, -5.66], [0.004, 1.987, -5.656], [-0.005, 5.996, -5.654], [2.001, 6.004, -4.245], [-2.001, 2.001, -4.245], [-2.001, 6.004, -4.245], [-2.001, 10.006, -4.245], [-6.004, 6.004, -4.245], [2.001, 8.005, -2.83], [-2.001, 4.002, -2.83], [-2.001, 8.005, -2.83], [-6.004, 4.002, -2.83], [-6.004, 8.005, -2.83], [-4.002, 8.005, -1.415], [0.0, 0.0, -1.415], [0.0, 4.002, -1.415], [0.0, 8.005, -1.415], [-4.002, 4.002, -1.415], [-4.002, 10.006, 0.0], [0.0, 2.001, 0.0], [0.0, 6.004, 0.0], [0.0, 10.006, 0.0], [-4.002, 6.004, 0.0], [-2.001, 6.004, 1.415], [-2.001, 10.006, 1.415], [-6.004, 6.004, 1.415], [2.001, 6.004, 1.415], [-2.001, 2.001, 1.415], [-2.001, 8.005, 2.83], [-6.004, 4.002, 2.83], [-6.004, 8.005, 2.83], [2.001, 8.005, 2.83], [-2.001, 4.002, 2.83], [0.0, 4.002, 4.245], [0.0, 8.005, 4.245], [-4.002, 4.002, 4.245], [-4.002, 8.005, 4.245], [4.002, 8.005, 4.245], [0.007, 5.996, 5.656], [-0.012, 10.005, 5.657], [-4.003, 6.002, 5.659], [-3.994, 10.005, 5.658], [-0.011, 2.006, 5.656], [-6.016, 6.011, 7.072], [2.012, 5.998, 7.073], [-1.994, 5.993, 7.076], [-2.02, 2.005, 7.074], [-2.003, 10.005, 7.097], [1.995, 8.003, 8.474], [-5.984, 8.004, 8.496], [-6.04, 4.02, 8.501], [-2.029, 3.996, 8.501], [-1.97, 7.984, 8.502], [-0.003, 3.995, 9.903], [-3.953, 7.973, 9.911], [-4.064, 4.028, 9.916], [3.945, 7.98, 9.935], [0.047, 8.021, 9.94], [-4.098, 9.954, 11.28], [-3.917, 2.048, 11.292], [-0.125, 5.982, 11.302], [0.129, 2.002, 11.305], [-4.0, 6.007, 11.49], [-1.963, 6.562, 13.436], [-6.049, 5.402, 13.439], [1.994, 7.989, 13.572], [-3.299, 3.904, 13.615], [-4.718, 8.043, 13.611], [-0.79, 9.364, 13.662], [-3.225, 10.598, 13.656], [0.692, 5.254, 13.682], [-0.711, 2.708, 13.683], [-2.69, 8.551, 15.131], [-5.331, 3.41, 15.135], [-4.007, 5.977, 15.147], [-1.375, 4.662, 15.172], [-0.074, 7.321, 15.187], [0.066, 0.638, 15.185], [1.362, 3.3, 15.17], [2.674, 5.963, 15.248], [-2.684, 1.992, 15.263], [-0.722, 9.346, 16.746], [-3.296, 10.616, 16.742], [-0.647, 2.651, 16.76], [0.64, 5.308, 16.759], [-2.028, 6.629, 16.779], [-4.658, 7.957, 16.776], [-5.986, 5.336, 16.778], [-3.36, 4.003, 16.782], [1.998, 7.976, 16.778], [-2.674, 8.643, 18.356], [-0.011, 7.326, 18.321], [2.671, 5.974, 18.324], [-4.008, 5.983, 18.375], [-1.342, 4.637, 18.342], [1.334, 3.319, 18.347], [-5.353, 3.316, 18.355], [-2.681, 1.976, 18.318], [0.007, 0.627, 18.317], [-3.348, 10.647, 19.916], [-0.682, 9.314, 19.901], [2.011, 7.977, 19.883], [-4.678, 7.991, 19.909], [-1.995, 6.655, 19.899], [0.67, 5.324, 19.883], [-6.019, 5.311, 19.903], [-3.346, 3.97, 19.89], [-0.671, 2.62, 19.878], [-2.685, 8.638, 21.481], [0.013, 7.312, 21.441], [2.654, 5.977, 21.472], [-4.0, 5.977, 21.442], [-1.336, 4.637, 21.405], [1.316, 3.308, 21.44], [-5.334, 3.317, 21.462], [-2.678, 1.976, 21.421], [0.001, 0.651, 21.476]]}, "structure_relaxed_in_r2scan": {"lattice_angstrom": [[4.002, 8.005, 0.0], [-8.005, 4.002, 0.0], [2.578, 2.669, 39.799]], "species": ["Zn", "Zn", "Zn", "Zn", "Zn", "Zn", "Zn", "Zn", "Zn", "Pd", "Pd", "Pd", "Pd", "Pd", "Pd", "Pd", "Pd", "Pd", "Zn", "Zn", "Zn", "Zn", "Zn", "Te", "Zn", "Zn", "Te", "Te", "Te", "Te", "Te", "Be", "Be", "Be", "Be", "Be", "Te", "Te", "Te", "Te", "Te", "Be", "Be", "Be", "Be", "Be", "Te", "Te", "Te", "Te", "Te", "Be", "Be", "Be", "Be", "Be", "Te", "Te", "Te", "Te", "Te", "Be", "Be", "Be", "Be", "Be", "Te", "Te", "Te", "Te", "Te", "Be", "Be", "Be", "Be", "Be", "Te", "Te", "Te", "Te", "Te", "Be", "Be", "Be", "Be", "Be", "Te", "Te", "Te", "Te", "Te", "Be", "Be", "Be", "Be", "Be", "Te", "Te", "Te", "Te", "Te", "Be", "Be", "Be", "Be", "Be", "Te", "Te", "Te", "Te", "Te", "Zn", "Zn", "Te", "Zn", "Zn", "Zn", "Zn", "Zn", "Zn", "Pd", "Pd", "Pd", "Pd", "Pd", "Pd", "Pd", "Pd", "Pd", "Zn", "Zn", "Zn", "Zn", "Zn", "Zn", "Zn", "Zn", "Zn", "Pd", "Pd", "Pd", "Pd", "Pd", "Pd", "Pd", "Pd", "Pd", "Zn", "Zn", "Zn", "Zn", "Zn", "Zn", "Zn", "Zn", "Zn", "Pd", "Pd", "Pd", "Pd", "Pd", "Pd", "Pd", "Pd", "Pd"], "cartesian_positions_angstrom": [[-5.912, 7.985, -16.723], [-4.552, 3.927, -16.727], [0.725, 8.02, -16.725], [-3.233, 6.623, -16.713], [-1.971, 2.611, -16.722], [-0.596, 5.346, -16.732], [-4.543, 10.693, -16.684], [-7.299, 5.26, -16.696], [-1.877, 9.336, -16.686], [-3.892, 8.642, -15.238], [0.057, 3.315, -15.254], [-1.237, 7.328, -15.196], [-6.493, 3.321, -15.142], [-2.609, 4.608, -15.125], [-5.255, 5.901, -15.161], [-3.908, 1.976, -15.05], [1.41, 6.063, -15.142], [2.654, 8.645, -15.084], [-0.656, 5.301, -13.638], [-3.162, 6.731, -13.635], [-7.281, 5.178, -13.606], [-4.459, 10.701, -13.629], [-1.827, 2.693, -13.544], [-5.914, 8.003, -13.508], [0.516, 7.964, -13.351], [-4.524, 3.993, -13.355], [0.01, 9.97, -11.522], [-3.958, 5.88, -11.29], [-0.029, 2.075, -11.276], [-0.011, 6.092, -11.254], [-4.0, 9.89, -11.24], [-1.993, 10.021, -9.953], [-2.05, 1.957, -9.946], [-5.992, 6.072, -9.923], [2.031, 5.99, -9.898], [-1.994, 5.994, -9.869], [-5.977, 4.021, -8.538], [-1.992, 3.969, -8.498], [-2.002, 8.026, -8.495], [1.97, 7.998, -8.494], [2.003, 4.01, -8.466], [-8.0, 4.005, -7.109], [-3.996, 4.006, -7.085], [-3.995, 8.02, -7.069], [-0.003, 3.982, -7.069], [-0.01, 8.003, -7.066], [-0.004, 10.011, -5.66], [-3.997, 6.006, -5.664], [-4.002, 10.02, -5.666], [0.004, 1.987, -5.662], [-0.006, 5.995, -5.66], [2.001, 6.004, -4.245], [-2.001, 2.001, -4.245], [-2.001, 6.004, -4.245], [-2.001, 10.006, -4.245], [-6.004, 6.004, -4.245], [2.001, 8.005, -2.83], [-2.001, 4.002, -2.83], [-2.001, 8.005, -2.83], [-6.004, 4.002, -2.83], [-6.004, 8.005, -2.83], [-4.002, 8.005, -1.415], [0.0, 0.0, -1.415], [0.0, 4.002, -1.415], [0.0, 8.005, -1.415], [-4.002, 4.002, -1.415], [-4.002, 10.006, 0.0], [0.0, 2.001, 0.0], [0.0, 6.004, 0.0], [0.0, 10.006, 0.0], [-4.002, 6.004, 0.0], [-2.001, 6.004, 1.415], [-2.001, 10.006, 1.415], [-6.004, 6.004, 1.415], [2.001, 6.004, 1.415], [-2.001, 2.001, 1.415], [-2.001, 8.005, 2.83], [-6.004, 4.002, 2.83], [-6.004, 8.005, 2.83], [2.001, 8.005, 2.83], [-2.001, 4.002, 2.83], [0.0, 4.002, 4.245], [0.0, 8.005, 4.245], [-4.002, 4.002, 4.245], [-4.002, 8.005, 4.245], [4.002, 8.005, 4.245], [0.007, 5.997, 5.66], [-0.012, 10.006, 5.661], [-4.003, 6.004, 5.664], [-3.993, 10.005, 5.661], [-0.01, 2.008, 5.66], [-6.013, 6.012, 7.068], [2.016, 5.997, 7.067], [-1.993, 5.994, 7.072], [-2.019, 2.006, 7.068], [-2.002, 10.005, 7.093], [1.999, 8.003, 8.467], [-5.98, 8.008, 8.494], [-6.04, 4.025, 8.5], [-2.027, 3.996, 8.496], [-1.965, 7.983, 8.503], [-0.001, 3.998, 9.884], [-3.949, 7.985, 9.901], [-4.062, 4.019, 9.902], [3.946, 7.993, 9.914], [0.058, 8.014, 9.922], [-4.086, 9.964, 11.259], [-3.917, 2.047, 11.268], [-0.106, 5.98, 11.283], [0.106, 2.014, 11.284], [-3.999, 6.008, 11.474], [-1.962, 6.539, 13.388], [-6.049, 5.422, 13.384], [2.0, 7.986, 13.526], [-3.286, 3.895, 13.588], [-4.714, 8.052, 13.58], [-0.765, 9.356, 13.635], [-3.238, 10.607, 13.632], [0.694, 5.263, 13.664], [-0.712, 2.702, 13.666], [-2.683, 8.55, 15.108], [-5.332, 3.413, 15.116], [-4.007, 5.98, 15.131], [-1.379, 4.664, 15.17], [-0.086, 7.316, 15.19], [0.085, 0.639, 15.179], [1.374, 3.299, 15.165], [2.675, 5.95, 15.264], [-2.675, 2.002, 15.289], [-0.728, 9.355, 16.72], [-3.293, 10.606, 16.732], [-0.633, 2.654, 16.742], [0.635, 5.304, 16.738], [-2.027, 6.632, 16.764], [-4.649, 7.966, 16.766], [-5.984, 5.332, 16.761], [-3.363, 4.002, 16.77], [2.003, 7.975, 16.751], [-2.662, 8.64, 18.361], [-0.004, 7.331, 18.332], [2.658, 5.985, 18.336], [-4.008, 5.986, 18.357], [-1.339, 4.64, 18.317], [1.342, 3.315, 18.343], [-5.351, 3.318, 18.35], [-2.678, 1.966, 18.32], [-0.001, 0.63, 18.33], [-3.348, 10.646, 19.935], [-0.68, 9.318, 19.918], [2.015, 7.978, 19.913], [-4.672, 7.993, 19.923], [-1.998, 6.646, 19.915], [0.665, 5.317, 19.907], [-6.012, 5.31, 19.914], [-3.344, 3.982, 19.902], [-0.672, 2.628, 19.895], [-2.68, 8.641, 21.521], [0.003, 7.312, 21.48], [2.657, 5.974, 21.509], [-3.999, 5.982, 21.48], [-1.34, 4.637, 21.436], [1.317, 3.303, 21.472], [-5.339, 3.314, 21.49], [-2.678, 1.988, 21.442], [0.012, 0.651, 21.516]]}}], "notes_on_the_results": {"notes": ["in cells 1, 2 and 4 the two interfaces together are rich in the semiconductor's anions, as the search could choose among a face's endings and add atoms; a real contact with fewer to draw on could have another barrier", "the chemical potentials given are in the middle of the range that the two crystals allow; the search could add or remove atoms at those, as if from a reservoir, and the interface energy includes what that gained; had the two crystals been their only source, with pure elements left over, the same cells would give about 1.5 J/m², or less if those elements reacted in turn"]}, "run_times": ["structure search with the learned potential PET-MAD, 8 runs (89 to 186 atoms): 506 to 974 s each on 16 vCPUs (AMD EPYC).", "r²SCAN relaxation in our DFT code, 4 runs (126 to 186 atoms): 183 to 510 s each on 16 vCPUs (AMD EPYC, Intel Xeon).", "r²SCAN single point in our DFT code (126 atoms): 1,438 s on 16 vCPUs (AMD EPYC).", "r²SCAN single point in our DFT code, 2 runs (165 to 186 atoms): 183 to 184 s each on 60 vCPUs (AMD EPYC).", "r²SCAN single point in our DFT code (133 atoms): 181 s on 16 vCPUs (AMD EPYC)."]}